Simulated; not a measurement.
{"formula": "K3PbIn3Br8", "space_group": "R-3m", "property": "Bader charges", "method": {"name": "r²SCAN+rVV10, with Bader's analysis of the density", "program": "our DFT code", "known_error": "In our tests on over 100 crystals, our DFT code's and VASP's mean charges of an element differed by 0.01 e in the median, and by about 0.3 e at most, in perchlorates, where our DFT code's match a calculation with all the electrons."}, "notes": ["Sites are numbered by element in the order of the structure's list, and are given only where an element's atoms differ by 0.05 e or more.", "A Bader charge is not an oxidation state: in a salt it's usually smaller, and in an alloy it also counts how the atoms share the space.", "Our own script averages the atoms' charges, and gives any maximum of the density on a bond between two like atoms of a non-metal or metalloid to those atoms.", "The values leave out spin–orbit coupling.", "The remaining notes are on the crystal's structure and ground state.", "Without spin–orbit coupling, the gap in r²SCAN+rVV10 of a halide of Tl or Pb is typically about 10% too narrow.", "With spin–orbit coupling a gap in r²SCAN+rVV10 is usually too narrow, so it needn't be nearer the real one than the gap without."], "values": {"mean_charges_e": {"K": 0.84, "Pb": 1.19, "In": 0.73, "Br": -0.74}, "charges_of_unlike_sites_e": {"Br1": -0.78, "Br2": -0.72}, "mean_basin_volumes_Å3": {"K": 22.0, "Pb": 25.4, "In": 32.4, "Br": 42.8}}, "structure": {"cell": {"a": 9.205, "c": 22.956}, "sites": [["K", "9d", 0.5, 0, 0.5], ["Pb", "3a", 0, 0, 0], ["In", "9e", 0.5, 0, 0], ["Br", "6c", 0, 0, 0.2479], ["Br", "18h", 0.1539, 0.8461, 0.0786]], "relaxed_in": "r²SCAN+rVV10", "starting_structure": "a calculated one from the Alexandria database"}, "ground_state": {"method": "r²SCAN+rVV10", "program": "our DFT code", "energy_above_hull_meV_per_atom": 53, "magnetic_order": "none"}, "notes_on_the_results": {"notes": ["The basins leave out 6% of the cell, where the density is under 0.001 electrons per bohr³."]}, "run_times": {"this_property": ["Our DFT code, r²SCAN+rVV10 single point with Bader charges (15 atoms, 4×4×4 k-mesh): 20 s on 4 vCPUs (AMD EPYC)."]}}